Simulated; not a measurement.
{"title": "Diffusion of Sc through TiSi, by Ti vacancies", "series": ["Guests in TiSi, on the Ti site", "Sc in silicides, on a metal's site"], "method": "Plane-wave PAW DFT in our DFT code, in a neutral periodic cell of the ideal crystal, of fixed size, at 0 K, with no zero-point energy or spin–orbit coupling. The learned potential PET-MAD-S 1.6 proposed starting structures, and gives none of the values. r²SCAN relaxed them with quicker settings: a 2×2×2 k-mesh, a smearing of 0.2 eV, coarser grids, larger cores for a host's late metals, and plane waves that fade out around 390 eV. r²SCAN's energies are single points at those structures, on a 6×6×5 mesh (interpolated from a coarser one) with that cutoff at 390 eV and a search for lower electronic and magnetic states, and are extrapolated from a smearing of 0.1 eV to none. PBEsol, RPBE and optB86b-vdW gave single points on the coarse mesh, with spin only where r²SCAN has moments and with those structures stretched to each one's own lattice, and take r²SCAN's correction for the mesh.", "search": "The potential found 17 forms and tried 67 paths between them. r²SCAN then made 15 relaxations, screened the saddles that could matter by single points, and made 10 climbing-image elastic bands, from bent starts. No saddle's vibrations were calculated. The search allows one vacancy, within 5.8 Å of the guest, and at most one host atom on a wrong site, so it leaves out clusters of vacancies. This is diffusion through the perfect lattice, while in a real film grain boundaries are often much faster.", "definitions": "The migration barrier is the highest saddle of the lowest path found on which the guest can travel without end, over the defect's lowest form. The pair has to travel as a whole, so the vacancy must also get round the guest, or leave it and come back. A binding energy is positive where the two attract. The activation energies are the highest saddle over the lone guest on its site, with and without the cost of making the vacancy, and hold at low temperature while few guests are paired. But where a vacancy costs less than the binding energy, most guests on these sites are paired in equilibrium, so the one with equilibrium vacancies counts from the pair, and equals the migration barrier. Clusters aren't allowed for. A guest that prefers another sort of site has to pay that difference too. A removed host atom goes to a reservoir at either of two limits. Each is where the host meets that pure element (hexagonal close-packed Ti; diamond-cubic Si) or, if that comes first, where the other element's vacancies cost nothing. Each method has its own limits, which are named as in r²SCAN. These are outer bounds, which ignore antisites, the host's other compounds and any that the guest would form. A relaxation volume is by how much the defect would swell the crystal at a fixed shape (which the bulk modulus also assumes), and directions are on the conventional cell's three axes.", "known_errors": "Against measurements, the main method's activation energies with equilibrium vacancies, taken at a pure element's chemical potential or midway between the two and not at these records' narrower limits, were 51% off on average (2.25 eV, and at worst 101% too high, for Mo in MoSi₂) for 10 cases in TiC, ZrC, NbC, NiAl, MoSi₂, TiSi₂, CoSi₂ and TiN, and 9 were too high. That misses our mark for the values. The other functionals erred alike. The cell's size and the search's limits explain a part. The rest, which wasn't tested, is probably that real samples are off stoichiometry, and diffuse by clusters of defects or along boundaries. So diffusion in a real film may be many decades faster. The barrier wasn't checked apart from the other terms. In tests, a final mesh 1.6 times as dense moved 9 barriers by 0.01 eV on average (0.4% of their size, and 0.03 eV at most), and 21 vacancies' formation energies by 0.03 eV on average (1.4% of their size, and 0.13 eV at most). Cells of twice the size moved 14 barriers by 0.09 eV on average (3.0% of their size, and 0.39 eV at most), and 12 vacancies' formation energies by 0.07 eV on average (2.3% of their size, and 0.29 eV at most). VASP in our DFT code's place moved 7 barriers by 0.01 eV on average (0.3% of their size, and 0.02 eV at most), and 4 vacancies' formation energies by 0.01 eV on average (0.3% of their size, and 0.02 eV at most). The search can miss a lower path or form. Of 53 routes that a test searched again, twice as hard and with other potentials, 4 ended with a saddle or a resting form over 0.1 eV lower, and 2 with one that much higher, by up to 23% of the barrier. Binding energies are less sure in proportion. The denser mesh moved 7 of them by 0.03 eV on average (9% of their size, and 0.06 eV at most), and the larger cells moved 10 by 0.04 eV (10%, and 0.14 eV at most).", "host": {"name": "TiSi", "structure": "FeB type", "space_group": "Pnma (62)", "r²SCAN lattice constants, Å": [6.507, 3.631, 4.99], "r²SCAN bulk modulus, GPa": 155, "supercell": "96 sites, at least 11.91 Å from their images", "formation energy, eV per atom": {"r²SCAN": -0.81, "PBEsol": -0.85, "RPBE": -0.74, "optB86b-vdW": -0.77}, "r²SCAN mean Bader charges, e": {"Ti": 1.26, "Si": -1.26}, "r²SCAN chemical potentials, in eV from the pure elements'": {"Ti-rich": {"Ti": 0.0, "Si": -1.61}, "Si-rich": {"Ti": -1.61, "Si": 0.0}}}, "values": {"migration barrier, eV": {"r²SCAN": 3.2, "PBEsol": 3.22, "RPBE": 2.99, "optB86b-vdW": 3.11}, "vacancy's formation energy, eV": {"against pure Ti": {"r²SCAN": 3.43, "PBEsol": 3.44, "RPBE": 3.09, "optB86b-vdW": 3.26}, "Ti-rich": {"r²SCAN": 3.43, "PBEsol": 3.44, "RPBE": 3.09, "optB86b-vdW": 3.26}, "Si-rich": {"r²SCAN": 1.82, "PBEsol": 1.74, "RPBE": 1.61, "optB86b-vdW": 1.71}}, "activation energy with equilibrium vacancies, eV": {"Ti-rich": {"r²SCAN": 6.6, "PBEsol": 6.65, "RPBE": 6.07, "optB86b-vdW": 6.36}, "Si-rich": {"r²SCAN": 4.99, "PBEsol": 4.94, "RPBE": 4.59, "optB86b-vdW": 4.81}}, "binding energy of the lowest pair, eV": {"r²SCAN": 0.03, "PBEsol": 0.01, "RPBE": 0.01, "optB86b-vdW": 0.01}, "activation energy at a fixed concentration of vacancies, eV": {"r²SCAN": 3.17, "PBEsol": 3.21, "RPBE": 2.98, "optB86b-vdW": 3.1}, "r²SCAN binding energy of a pair 4.72 Å apart, partly with the quicker settings, eV": 0.02, "the path's highest hop that moves the guest": {"in which": "the guest moves 3.24 Å", "its top over the lowest pair, eV": {"r²SCAN": 3.15, "PBEsol": 3.15, "RPBE": 2.92, "optB86b-vdW": 3.06}}, "directions": "That barrier is for travel along [0 1 0] or any equivalent. A vacancy that goes further than 5.8 Å from the guest wasn't tried, and might open more directions at that barrier.", "migration barrier in all three dimensions (an upper bound), eV": {"r²SCAN": 3.67, "PBEsol": 3.69, "RPBE": 3.4, "optB86b-vdW": 3.56}, "agreement": "r²SCAN, PBEsol, RPBE and optB86b-vdW put the migration barrier from 2.99 to 3.22 eV, a spread of 7% of r²SCAN's value."}, "rates": {"about": "Each is log₁₀ of a rate in s⁻¹, as ν exp(−E/kT) with that functional's energy. ν is 5.4 THz, the frequency in a sine-shaped well of the limiting hop's r²SCAN height, length and mass. That leaves out the entropy and the number of equivalent hops, which can add two or more decades, and an error of 0.1 eV is 0.75 decades at 400 °C.", "one pair's passages over the highest saddle": {"100 °C": {"r²SCAN": -30.5, "PBEsol": -30.7, "RPBE": -27.6, "optB86b-vdW": -29.2}, "400 °C": {"r²SCAN": -11.2, "PBEsol": -11.4, "RPBE": -9.6, "optB86b-vdW": -10.5}, "800 °C": {"r²SCAN": -2.3, "PBEsol": -2.4, "RPBE": -1.3, "optB86b-vdW": -1.9}}}, "the lowest form, in r²SCAN": {"form": "The guest is on a site of Ti, 0.05 Å from its centre. Empty site: Ti (3.1 Å from the guest).", "guest's nearest atoms' distances, Å": {"Si": [2.61, 2.62, 2.62, 2.63, 2.65, 2.76, 2.8], "Ti": [3.22, 3.23, 3.25, 3.25, 3.26]}, "guest's Bader charge, e": 1.43, "guest's Bader volume, Å³": 10.5, "guest's moment, μB": 0.0, "relaxation volume, Å³": 4.2, "atoms around the guest (x y z from it, Å)": "Si -0.93 0.00 -2.44; Si -1.48 1.82 1.17; Si 1.90 1.81 0.10; Si -1.44 -1.86 1.16; Si 1.89 -1.86 0.10; Si -0.86 -0.02 2.63; Si 2.45 -0.03 -1.35; Ti -2.28 -1.88 -1.28; Ti 1.01 1.79 -2.49; Ti 0.98 1.80 2.52; Ti 0.99 -1.83 -2.49; Ti 0.97 -1.84 2.51; Ti -3.26 -0.05 1.27"}, "the highest saddle, in r²SCAN": {"on a hop in which": "an atom of Ti moves 3.27 Å", "that atom's nearest atoms' distances, Å": {"Si": [2.33, 2.34, 2.94, 2.99], "Ti": [2.89, 2.98]}, "guest's nearest atoms' distances, Å": {"Si": [2.58, 2.63, 2.63, 2.65, 2.66, 2.74, 2.8], "Ti": [3.08, 3.17, 3.18, 3.2, 3.29, 3.34]}, "guest's Bader charge, e": 1.4, "guest's Bader volume, Å³": 10.3, "guest's moment, μB": 0.0, "relaxation volume, Å³": 10.1, "atoms around the guest (x y z from it, Å)": "Si -0.86 -0.01 -2.43; Si -1.44 1.85 1.19; Si -1.42 -1.82 1.24; Si 1.81 1.92 -0.18; Si 2.01 -1.72 0.26; Si -0.74 0.07 2.64; Si 2.45 -0.01 -1.36; Ti 2.21 0.97 1.92; Ti -2.27 -1.83 -1.22; Ti -2.30 1.81 -1.24; Ti 1.00 -1.81 -2.44; Ti 0.99 1.81 -2.56; Ti 0.98 -1.83 2.61; Ti -3.24 0.00 1.27"}, "path": {"about": "Energies here are r²SCAN's with the quicker settings, over form A, which is the lowest with the final ones. These hops can be repeated without end, and each round advances the guest by 3.63 Å along [0 1 0] on average.", "forms": {"A": {"energy, eV": 0.0, "form": "The guest is on a site of Ti, 0.05 Å from its centre. Empty site: Ti (3.1 Å from the guest)."}, "B": {"energy, eV": 0.0, "form": "The guest is on a site of Ti, 0.03 Å from its centre. Empty site: Ti (5.0 Å from the guest)."}, "C": {"energy, eV": 0.09, "form": "The guest is on a site of Ti, 0.02 Å from its centre. Empty site: Ti (3.2 Å from the guest)."}, "D": {"energy, eV": 0.07, "form": "The guest is on a site of Ti, 0.01 Å from its centre. Empty site: Ti (3.5 Å from the guest)."}, "E": {"energy, eV": 0.09, "form": "The guest is on a site of Ti, 0.02 Å from its centre. Empty site: Ti (3.2 Å from the guest)."}, "F": {"energy, eV": 0.07, "form": "The guest is on a site of Ti, 0.01 Å from its centre. Empty site: Ti (5.0 Å from the guest)."}}, "hops": [{"from": "B", "to": "C", "in which": "an atom of Ti moves 3.27 Å", "top, eV": 3.06}, {"from": "C", "to": "D", "in which": "an atom of Ti moves 3.27 Å", "top, eV": 3.18}, {"from": "D", "to": "C", "in which": "an atom of Ti moves 3.27 Å", "top, eV": 3.18}, {"from": "C", "to": "E", "in which": "the guest moves 3.24 Å", "top, eV": 3.14}, {"from": "E", "to": "F", "in which": "an atom of Ti moves 3.24 Å", "top, eV": 3.06}, {"from": "F", "to": "E", "in which": "an atom of Ti moves 3.24 Å", "top, eV": 3.06}, {"from": "E", "to": "C", "in which": "the guest moves 3.24 Å", "top, eV": 3.14}, {"from": "C", "to": "B", "in which": "an atom of Ti moves 3.27 Å", "top, eV": 3.06}]}, "run_times": ["r²SCAN relaxation of the perfect supercell, in our DFT code (96 atoms): 67 s on 16 vCPUs (AMD EPYC).", "r²SCAN single points at the full cutoff, on the fine mesh with a search for lower electronic states, and on the coarse mesh, in our DFT code, 11 runs (95 to 96 atoms): 22 to 29 s each on one H100.", "single points in PBEsol, RPBE, optB86b-vdW, in our DFT code, 4 runs (95 to 96 atoms): 10 to 37 s each on one H100.", "relaxations of a reference crystal or molecule in each functional, in our DFT code, 8 runs (2 to 8 atoms): 5 to 53 s each on 8 vCPUs (AMD EPYC).", "a search for forms and paths with the learned potential PET-MAD-S 1.6, which only proposes structures (95 atoms): 849 s on 8 vCPUs (AMD EPYC).", "a stretch of the search for the lowest path, which is many r²SCAN relaxations and elastic bands, in our DFT code (95 atoms): 156 s on one H100.", "a search for single sites' forms with the learned potential PET-MAD-S 1.6, which only proposes structures, 2 runs (95 to 96 atoms): 59 to 288 s each on 4 vCPUs (AMD EPYC, Intel Xeon).", "r²SCAN relaxations of one site, in our DFT code, 2 runs (95 to 96 atoms): 77 to 78 s each on 8 vCPUs (AMD EPYC, Intel Xeon 6975P-C)."]}